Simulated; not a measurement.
{"formula": "CaZn6Al", "space_group": "P4/mmm", "property": "orbital make-up of the electronic states", "method": {"name": "r²SCAN, with Löwdin's projections of the states", "program": "our DFT code", "known_error": "In our tests on 61 crystals, our DFT code and VASP agreed within 0.05 eV on a centre and 1 point on a share nine times in ten, but another choice of orbitals often changes a share by 10 to 60% of itself, and typically moves a centre by 0.1 eV, or by 0.3 for an early metal's d and 0.7 for a metal's p."}, "notes": ["Our DFT code projects the states on free atoms' orbitals, made orthogonal by Löwdin's method, and our own script averages over energy, so counts and shares are approximate.", "A shell's centre is the mean energy of the middle 80% of its filled states, over all its element's atoms, and its marks are the means around their 10% and 90% points. Its count includes its share of the bonds, so a formally empty shell has one too.", "In our tests against measurement (in arXiv:1505.05245 and arXiv:2007.11150), r²SCAN put the d states of Zn and Cd 1.6 to 3.2 eV too high.", "Energies are from the Fermi level, and states are counted down to −17 eV. A shell may have gaps between its marks, so its centre is a mean and needn't be a level. Weight in a distant band can pull a mark far out, and the centre too.", "Densities of states are of both spins, and are converged to about 5%, except beside narrow peaks and in dips. Those at the Fermi level are averaged over about 0.1 eV, so beside a steep edge they take in its tail.", "The empty d shell of Ca is projected on for the shares, and not for the counts.", "The d shell of Ca is wide enough to take in part of the neighbours' states, so its weight at the Fermi level can be too high."], "caution": "Some of these results are doubtful; see the notes after them.", "structure": {"cell": {"a": 4.177, "c": 8.304}, "sites": [["Ca", "1a", 0, 0, 0], ["Zn", "2h", 0.5, 0.5, 0.1479], ["Zn", "4i", 0, 0.5, 0.3211], ["Al", "1b", 0, 0, 0.5]], "relaxed_in": "r²SCAN", "starting_structure": "a calculated one from the Alexandria database"}, "values": {"filled_shells": {"Zn 3d": {"electrons_per_atom": 10.0, "centre_eV": -7.5, "lower_mark_eV": -8.0, "upper_mark_eV": -7.0}, "Al 3p": {"electrons_per_atom": 3.6, "centre_eV": -3.17, "lower_mark_eV": -7.4, "upper_mark_eV": -0.6}}, "states_at_the_fermi_level_per_eV_per_atom": 0.34, "mean_states_per_eV_per_atom_in_ranges_from_the_fermi_level": {"−1.5 to 0 eV": 0.38, "−0.3 to 0 eV": 0.36, "0 to 0.3 eV": 0.35, "0 to 1.5 eV": 0.31}, "shares_at_the_fermi_level_percent": {"Al 3p": 19, "Ca 3d": 19, "Zn 3d": 2, "the rest": 61}, "states_at_the_fermi_level_per_eV_per_atom_of_its_element": {"Ca 3d": 0.51, "Zn 3d": 0.008, "Al 3p": 0.51}}, "ground_state": {"method": "r²SCAN", "program": "our DFT code", "energy_above_hull_meV_per_atom": 134, "magnetic_order": "none"}, "notes_on_the_results": {"notes": ["Within 1.5 eV of the Fermi level the density of states, per eV and atom and averaged over about 0.1 eV, is highest (0.42) at −0.70 eV. Within 1.5 eV of the Fermi level it is lowest (0.24) at the upper end of that range.", "The rest of the states lies in shells that aren't named, such as most elements' outer s, or in no orbital, as between the atoms. At the Fermi level it is so large that the named shells are a poor description. Most metals' empty p shells aren't projected on, so their neighbours' counts and shares take in part of that weight."]}, "run_times": {"this_property": ["Our DFT code, r²SCAN single point with density of states, 2 runs (8 atoms, 405 k-points, 2,048-point k-mesh for the density of states): 5 to 10 s each on 16 vCPUs (AMD EPYC).", "Of these, the runs added for the analysis of the shells (methods run: r²SCAN) used 80 vCPU-seconds.", "Of these, the runs added for the analysis of the Fermi level (methods run: r²SCAN) used 2.7 vCPU-minutes.", "A calculation may also rest on runs that weren't added for it."]}}